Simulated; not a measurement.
{"title": "GaCl₃(g) → GaCl₂* + Cl*, at two bonded surface atoms (bare In and bare As) on InAs(110)", "sort": "dissociative adsorption", "process": "epitaxy on InAs from the vapour, or its doping, pretreatment or contamination", "equation": "GaCl₃(g) → GaCl₂* + Cl*", "surface": "InAs(110): unreconstructed, and the face of cleavage rather than the usual one of growth. It is clean. The site is two bonded surface atoms (In and As), which are bare. In the equation, * marks a group on the surface.", "molecules": ["gallium trichloride"], "series": [{"series": "dissociative adsorption, as the reaction changes (crystal: InAs; face: (110); cover of the other sites: none; at two bonded surface atoms (bare In and bare As))", "what_changes": "the reaction", "here": "GaCl₃(g) → GaCl₂* + Cl*"}, {"series": "dissociative adsorption, as the crystal changes (reaction: GaCl₃(g) → GaCl₂* + Cl*; face: (110); cover of the other sites: none; site: two bonded surface atoms)", "what_changes": "the crystal", "here": "InAs, at two bonded surface atoms (bare In and bare As)"}, {"series": "dissociative adsorption, as the face changes (reaction: GaCl₃(g) → GaCl₂* + Cl*; crystal: InAs; cover of the other sites: none)", "what_changes": "the face", "here": "(110), at two bonded surface atoms (bare In and bare As)"}], "method": {"slab": "The slab has 5 atomic layers, and was built at the bulk's r²SCAN+rVV10 lattice constants. Its lowest layer is held, as is the underside's ending of H. The top's reconstruction and cover were chosen, and weren't tested against others. For this record DFT relaxed all but the 24 held atoms of the slab's 72 (In₃₀As₃₀H₁₂), in a periodic cell of 12.90 by 12.17 Å at 90° (1.57 nm²) that is 27.5 Å high.", "dft": "Plane-wave PAW DFT in our DFT code, with a cutoff of 510 eV (around which the plane waves fade out), a 2×2 mesh of k-points shifted from Γ by 0.5 and 0.5 of a step, Gaussian smearing of 0.02 eV and a dipole correction. Each gas is one molecule in a box, at the same cutoff. Structures were converged on r²SCAN+rVV10's own forces, to 0.03 eV/Å unless a doubt says otherwise, by our optimiser, in which a learned potential only chooses the next point. Each energy is then a single point with a search for lower electronic states, magnetic ones included. The values in HSE06-D3(BJ), rev-vdW-DF2, RPBE and ωB97M-V are such single points on r²SCAN+rVV10's structures, and not those methods' own minima or saddles. RPBE has no dispersion term, so can put a state that dispersion binds, as it does a large adsorbed molecule, far too high.", "search": "Paths were searched with the potential PET-MAD (PET-MAD-S 1.6, learned from r²SCAN without spin), with D3(BJ) added. From 2 choices of reacting atoms it relaxed 108 poses with the bonds half made, tried to climb from 16 of them to saddles, and drove the bonds from 10 other starts, and found 21 paths, repeats included. The choices were of these sorts: GaCl₂ goes to the In atom and Cl to the As atom; GaCl₂ goes to the As atom and Cl to the In atom. One of the lowest paths was then tried in DFT. Each saddle has a negative curvature in DFT, and was followed down on both sides. A lower path, or another reaction altogether, may exist. Any barrier between the gas and the path's start wasn't searched for in DFT.", "zero_point_terms": "They are harmonic, from the vibrations of 10 atoms at and around the reacting bonds, with all the others held. Each is for r²SCAN+rVV10's own states, and needn't suit a method whose value is between others.", "warnings": "The optimiser's points go through the program's interface for dynamics, which can warn of a trajectory's energy whenever the search jumps to an unrelated structure. A real change of electronic state at a given structure shows against its single point, and is then listed as a doubt."}, "known_errors": ["This sort of step missed our check against measurements. Against 3 measured activation energies of hydrides' and HCl's sticking on Si(001) and Ge(001), with zero-point terms added and the lowest of our mechanisms for each, r²SCAN+rVV10 was off by 0.33 eV on average (98% of their mean size), and too low in each. On the same structures the error was 0.26 eV (77%) in HSE06-D3(BJ), 0.21 eV (62%) in rev-vdW-DF2, 0.19 eV (57%) in RPBE. An apparent activation energy of sticking is only a rough measure of the saddle's energy from the gas.", "In 94 random steps of this kind, a second search with two to four times the tries found a path more than 0.1 eV lower, or one with no barrier, in 6, where barriers averaged 1.0 eV. Six slower ones hadn't ended, and neither search can find a mechanism that wasn't among its routes.", "On our structures, mostly of non-metals, VASP's single points repeated 133 of r²SCAN+rVV10's barriers to 0.008 eV on average (1% of their mean size), and 159 reaction energies to 0.012 eV (1%). A finer k-mesh moved such values by under 0.01 eV on average (under 1%), and by 0.17 eV at most.", "Energies are electronic ones, extrapolated to no smearing, with no zero-point, thermal or entropy terms and no spin–orbit coupling. They hold for this slab and coverage, and the slab's size wasn't varied for this case."], "reacting_bonds": {"site_and_mechanism": "GaCl₂ goes to the As atom and Cl to the In atom", "bonds_to_form": ["Ga73–As4", "Cl74–In8"], "bonds_to_break": ["Ga73–Cl74"]}, "outcome": "One saddle was found on the path.", "values": [{"quantity": "barrier", "definition": "The energy of the saddle less that of the path's start.", "eV": {"r²SCAN+rVV10": 0.87, "HSE06-D3(BJ)": 0.83, "rev-vdW-DF2": 0.76, "RPBE": 0.63, "ωB97M-V": 0.81}, "agreement": "The slab's 4 methods with dispersion span 0.11 eV, or 13% of r²SCAN+rVV10's value.", "zero_point_term_to_add_eV": {"r²SCAN+rVV10": -0.01}}, {"quantity": "saddle's energy from the gas", "definition": "The energy of the saddle less that of the reactants apart. It's negative where the saddle lies below the gas's level.", "eV": {"r²SCAN+rVV10": -1.44, "HSE06-D3(BJ)": -1.67, "rev-vdW-DF2": -1.27, "RPBE": -0.46, "ωB97M-V": -1.51}, "agreement": "The slab's 4 methods with dispersion agree on the sign, and span 0.40 eV, or 28% of r²SCAN+rVV10's value. RPBE, without dispersion, has the same sign as r²SCAN+rVV10.", "zero_point_term_to_add_eV": {"r²SCAN+rVV10": 0.01}}, {"quantity": "reverse barrier", "definition": "The energy of the saddle less that of the path's end.", "eV": {"r²SCAN+rVV10": 0.33, "HSE06-D3(BJ)": 0.33, "rev-vdW-DF2": 0.31, "RPBE": 0.09, "ωB97M-V": 0.34}, "agreement": "The slab's 4 methods with dispersion span 0.03 eV, or 9% of r²SCAN+rVV10's value.", "zero_point_term_to_add_eV": {"r²SCAN+rVV10": 0.0}}, {"quantity": "adsorption energy", "definition": "The energy of the path's start less that of the reactants apart. It's negative where the gas binds, before it reacts. Only places near the reacting sites were searched.", "eV": {"r²SCAN+rVV10": -2.31, "HSE06-D3(BJ)": -2.5, "rev-vdW-DF2": -2.03, "RPBE": -1.1, "ωB97M-V": -2.31}, "agreement": "The slab's 4 methods with dispersion agree on the sign, and span 0.47 eV, or 20% of r²SCAN+rVV10's value. RPBE, without dispersion, has the same sign as r²SCAN+rVV10.", "zero_point_term_to_add_eV": {"r²SCAN+rVV10": 0.02}}, {"quantity": "reaction energy", "definition": "The energy of the path's end less that of the reactants apart. It's negative where the step releases energy. The product is the minimum in which this path ends, and may not be the lowest.", "eV": {"r²SCAN+rVV10": -1.77, "HSE06-D3(BJ)": -2.0, "rev-vdW-DF2": -1.58, "RPBE": -0.55, "ωB97M-V": -1.85}, "agreement": "The slab's 4 methods with dispersion agree on the sign, and span 0.42 eV, or 24% of r²SCAN+rVV10's value. RPBE, without dispersion, has the same sign as r²SCAN+rVV10.", "zero_point_term_to_add_eV": {"r²SCAN+rVV10": 0.01}}], "rate_constants": {"about": "log₁₀ of rates in s⁻¹ over one saddle at one site, by harmonic transition-state theory. Each takes its method's energies, and r²SCAN+rVV10's quantum vibrations of the atoms that the zero-point terms cover, with those under 50 cm⁻¹ raised to that. The spread is that of the methods with dispersion. It isn't the whole error, since tunnelling, other paths, anharmonic motion and the other atoms' entropy are left out. None is given where a barrier is too low for the theory, or from a molecule that the method binds by under 3kT. They haven't been checked against measurements, and aren't rates of growth or etching.", "tables": [{"of": "From the path's start over the saddle. The molecule can desorb instead, so this doesn't rank gases by how readily they react.", "rates": [{"celsius": 400, "log10_per_second": {"r²SCAN+rVV10": 6.5, "HSE06-D3(BJ)": 6.8, "rev-vdW-DF2": 7.2, "RPBE": 8.2, "ωB97M-V": 6.9}, "spread_in_decades": 0.7}, {"celsius": 550, "log10_per_second": {"r²SCAN+rVV10": 7.6, "HSE06-D3(BJ)": 7.9, "rev-vdW-DF2": 8.3, "RPBE": 9.1, "ωB97M-V": 8.0}, "spread_in_decades": 0.7}, {"celsius": 700, "log10_per_second": {"r²SCAN+rVV10": 8.5, "HSE06-D3(BJ)": 8.7, "rev-vdW-DF2": 9.0, "RPBE": 9.7, "ωB97M-V": 8.8}, "spread_in_decades": 0.5}]}, {"of": "Backwards from the path's end over the saddle.", "rates": [{"celsius": 400, "log10_per_second": {"r²SCAN+rVV10": 9.8, "HSE06-D3(BJ)": 9.8, "rev-vdW-DF2": 10.0, "RPBE": 11.6, "ωB97M-V": 9.7}, "spread_in_decades": 0.3}, {"celsius": 550, "log10_per_second": {"r²SCAN+rVV10": 10.3, "HSE06-D3(BJ)": 10.3, "rev-vdW-DF2": 10.4, "RPBE": 11.8, "ωB97M-V": 10.2}, "spread_in_decades": 0.2}, {"celsius": 700, "log10_per_second": {"r²SCAN+rVV10": 10.6, "HSE06-D3(BJ)": 10.6, "rev-vdW-DF2": 10.7, "RPBE": 11.8, "ωB97M-V": 10.5}, "spread_in_decades": 0.2}]}]}, "states": {"about": "All of these are r²SCAN+rVV10's, unless a key names another method. An atom's number is its place in the cell, and a bonded neighbour is any atom within about 1.3 times the sum of the covalent radii, which at a saddle can be a mere contact. Energies count from the surface before the step, with any arriving gas far away. An imaginary wavenumber is from DFT's curvature along a direction that the optimiser's model gave, so its size is a lower limit. A slab's gap and edges are those of the whole thin slab at its k-points, surface states and underside included, so they aren't the material's own. Those points omit Γ, so they can overstate even the slab's gap, and serve only to compare states. Where a molecule has no bound empty level, its LUMO is a state of its box. The dipole is the whole cell's, and is positive where its positive end is on top.", "in_order": [{"state": "the surface before the step", "is": "a minimum", "bonded_neighbours_Å": {"As4": "In7 2.61, In8 2.61, In16 2.65", "In8": "As20 2.60, As5 2.61, As4 2.61"}, "bader_charges_e": {"As4": -0.68, "In8": 0.74}, "gap_eV": {"r²SCAN+rVV10": 1.79, "HSE06-D3(BJ)": 2.13}, "band_edges_from_the_vacuum_eV": {"r²SCAN+rVV10": {"highest_filled": -5.36, "lowest_empty": -3.57}, "HSE06-D3(BJ)": {"highest_filled": -5.51, "lowest_empty": -3.38}}, "dipole_e_Å": 0.12}, {"state": "the arriving gas", "is": "a molecule of GaCl₃", "lengths_Å": {"Ga73–Cl74": 2.1}, "bonded_neighbours_Å": {"Ga73": "Cl74 2.10, Cl75 2.10, Cl76 2.10", "Cl74": "Ga73 2.10"}, "bader_charges_e": {"Ga73": 1.61, "Cl74": -0.54}, "homo_lumo_gap_eV": {"r²SCAN+rVV10": 5.66, "HSE06-D3(BJ)": 6.6}}, {"state": "the path's start", "is": "a minimum", "energy_eV": -2.31, "lengths_Å": {"Ga73–As4": 2.42, "Cl74–In8": 5.05, "Ga73–Cl74": 2.15}, "bonded_neighbours_Å": {"As4": "Ga73 2.42, In8 2.66, In7 2.66, In16 2.68", "In8": "As5 2.56, As20 2.58, As4 2.66", "Ga73": "Cl74 2.15, Cl76 2.27, Cl75 2.27, As4 2.42", "Cl74": "Ga73 2.15"}, "bader_charges_e": {"As4": -0.82, "In8": 0.78, "Ga73": 1.4, "Cl74": -0.59, "sum over the atoms from the gas": -0.44}, "gap_eV": {"r²SCAN+rVV10": 1.78, "HSE06-D3(BJ)": 2.13}, "dipole_e_Å": -0.38, "other_bonds_since_the_reactants": "In1–Cl76 and In2–Cl75 formed"}, {"state": "the saddle", "is": "a saddle", "energy_eV": -1.44, "lengths_Å": {"Ga73–As4": 2.34, "Cl74–In8": 2.42, "Ga73–Cl74": 3.42}, "angles_deg": {"Cl74–Ga73–As4": 73, "Ga73–Cl74–In8": 77}, "imaginary_wavenumber_per_cm": 56, "bonded_neighbours_Å": {"As4": "Ga73 2.34, In16 2.64, In7 2.64, In8 2.72", "In8": "Cl74 2.42, As5 2.60, As20 2.62, As4 2.72", "Ga73": "Cl76 2.12, Cl75 2.21, As4 2.34", "Cl74": "In8 2.42"}, "bader_charges_e": {"As4": -0.76, "In8": 1.0, "Ga73": 1.24, "Cl74": -0.65, "sum over the atoms from the gas": -0.58}, "gap_eV": {"r²SCAN+rVV10": 1.83, "HSE06-D3(BJ)": 2.18}, "dipole_e_Å": -0.39, "other_bonds_since_the_reactants": "In2–Cl75 formed"}, {"state": "the path's end", "is": "a minimum", "energy_eV": -1.77, "lengths_Å": {"Ga73–As4": 2.33, "Cl74–In8": 2.38, "Ga73–Cl74": 5.11}, "bonded_neighbours_Å": {"As4": "Ga73 2.33, In7 2.67, In16 2.72, In8 2.79", "In8": "Cl74 2.38, As5 2.59, As20 2.62, As4 2.79", "Ga73": "Cl76 2.18, Cl75 2.19, As4 2.33", "Cl74": "In8 2.38"}, "bader_charges_e": {"As4": -0.72, "In8": 1.02, "Ga73": 1.16, "Cl74": -0.64, "sum over the atoms from the gas": -0.66}, "gap_eV": {"r²SCAN+rVV10": 1.78, "HSE06-D3(BJ)": 2.14}, "dipole_e_Å": -0.15, "other_bonds_since_the_reactants": "In1–Cl76 and In2–Cl75 formed"}]}, "structures": {"about": "Positions in Å of the reacting groups and the atoms that hold them, with the vacuum along +z. The slab is periodic in its plane, so two bonded atoms may be printed a cell apart. The minima and saddles are r²SCAN+rVV10's.", "the path's start": "In1 0.06 -0.39 15.77; In2 4.24 -0.38 15.77; As4 2.15 4.44 15.90; As5 6.51 4.20 16.32; In7 -0.21 5.62 15.55; In8 4.51 5.62 15.55; In16 2.15 2.86 13.74; As20 4.30 7.54 13.84; Ga73 2.15 2.87 17.73; Cl74 2.16 3.82 19.65; Cl75 3.97 1.50 17.71; Cl76 0.34 1.50 17.71", "the saddle": "In1 -0.01 -0.58 15.60; In2 4.25 -0.39 15.73; As4 2.20 4.56 15.63; As5 6.53 4.18 16.31; In7 -0.21 5.65 15.53; In8 4.57 5.86 15.94; In16 2.16 2.79 13.69; As20 4.33 7.52 13.93; Ga73 2.38 3.34 17.62; Cl74 3.85 6.37 18.20; Cl75 3.90 1.74 17.78; Cl76 1.08 3.30 19.29", "the path's end": "In1 0.03 -0.46 15.67; In2 4.27 -0.46 15.72; As4 2.19 4.58 15.81; As5 6.50 4.18 16.33; In7 -0.26 5.60 15.53; In8 4.63 5.93 15.97; In16 2.16 2.88 13.69; As20 4.32 7.48 13.87; Ga73 2.09 2.68 17.14; Cl74 4.18 7.28 17.88; Cl75 3.86 1.57 17.81; Cl76 0.33 1.57 17.80"}, "run_times": ["relaxations with the learned potential PET-MAD and D3(BJ) (72 atoms): 22 s on 8 vCPUs (AMD EPYC).", "search for the step's paths with the learned potential PET-MAD and D3(BJ) (76 atoms): 1,281 s on 16 vCPUs (Intel Xeon).", "r²SCAN+rVV10 relaxation in our DFT code, with the learned potential PET-MAD choosing the steps, 2 runs (72 to 76 atoms): 45 to 62 s each on 16 vCPUs (AMD EPYC).", "r²SCAN+rVV10 single point in our DFT code, with a search for lower electronic states, 5 runs (72 to 76 atoms): 103 to 231 s each on 16 vCPUs (AMD EPYC, Intel Xeon 6975P-C).", "r²SCAN+rVV10 relaxation of a molecule in our DFT code, with the learned potential PET-MAD choosing the steps (4 atoms): 15 s on 8 vCPUs (AMD EPYC).", "r²SCAN+rVV10 single point of a molecule in our DFT code, with a search for lower electronic states (4 atoms): 17 s on 8 vCPUs (AMD EPYC).", "r²SCAN+rVV10 search for saddles and their ends in our DFT code, with the learned potential PET-MAD choosing the steps (76 atoms): 586 s on 16 vCPUs (AMD EPYC).", "rev-vdW-DF2 single point of a molecule in our DFT code, with a search for lower electronic states (4 atoms): 13 s on 8 vCPUs (AMD EPYC).", "RPBE single point of a molecule in our DFT code, with a search for lower electronic states (4 atoms): 8 s on 8 vCPUs (AMD EPYC).", "HSE06-D3(BJ) single point of a molecule in our DFT code, with a search for lower electronic states (4 atoms): 15 s on 8 vCPUs (AMD EPYC).", "ωB97M-V single point of a molecule in our DFT code, with a search for lower electronic states (4 atoms): 29 s on 8 vCPUs (AMD EPYC).", "rev-vdW-DF2 single point in our DFT code, with a search for lower electronic states (72 atoms): 68 s on 16 vCPUs (AMD EPYC).", "RPBE single point in our DFT code, with a search for lower electronic states (72 atoms): 62 s on 16 vCPUs (AMD EPYC).", "HSE06-D3(BJ) single point in our DFT code, with a search for lower electronic states (72 atoms): 30 s on one H200.", "ωB97M-V single point in our DFT code, with a search for lower electronic states (72 atoms): 80 s on one H200.", "rev-vdW-DF2 single points on 3 structures in our DFT code, with a search for lower electronic states (76 atoms): 421 s on 16 vCPUs (Intel Xeon 6975P-C).", "RPBE single points on 3 structures in our DFT code, with a search for lower electronic states (76 atoms): 486 s on 16 vCPUs (Intel Xeon Platinum 8488C).", "HSE06-D3(BJ) single points on 3 structures in our DFT code, with a search for lower electronic states (76 atoms): 88 s on one H100.", "ωB97M-V single points on 3 structures in our DFT code, with a search for lower electronic states (76 atoms): 234 s on one H100.", "r²SCAN+rVV10 force constants by finite differences in our DFT code, 4 runs (72 to 76 atoms): 476 to 1,933 s each on 16 vCPUs (AMD EPYC, AMD EPYC 9755, Intel Xeon 6975P-C).", "r²SCAN+rVV10 force constants by finite differences in our DFT code (4 atoms): 50 s on 8 vCPUs (AMD EPYC)."]}